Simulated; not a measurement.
{"film": "amorphous Ga–Zn oxide (Ga:Zn = 1:5)", "atoms_in_a_cell": {"Ga": 12, "Zn": 60, "O": 78}, "method": "Plane-wave PAW calculations in our DFT code, on periodic amorphous cells of about 72 metal atoms, which a learned potential quenched and r²SCAN relaxed. The other methods are single points there, and the nuclei are at rest. DD-PBE0 has 1/ε∞ of exact exchange, and HISS is a double range-separated hybrid. DD-RSH-CAM has Thomas and Fermi's range here, counting the d shells, which isn't fitted to ε(q) as the published method's is. In the gaps that share is 0.288 and that range 1.29 Å⁻¹, while for ε∞ DD-PBE0's share is 1.11 over r²SCAN's ε∞ of the cell. The structures are from the one k-point (¼, ¼, ¼), and the levels and masses from a 2×2×2 mesh that includes Γ. Permittivities are by perturbation theory, with the field on a shifted 2×2×2 mesh. The middle of the smooth cutoff is at 540 eV, or 510 in the hybrids and 570 in TASK, and the ageing's trials were at 330.", "film's_making": "The film is modelled by 7 cubic, periodic and stoichiometric cells of 150 atoms, with no surface and no hydrogen of their own. A learned potential cooled each from a melt, at 30 K/ps from 1,900 to 700 K, at no pressure. Most compositions were cooled more slowly, but those like this one then tend to crystallise. 1 more of this film's cells was dropped for beginning to crystallise. r²SCAN relaxed the cells to zero pressure, though a cube keeps a shear stress of about 1 GPa, and aged them: it put a vacancy (neutral, and +2) or a proton at each O, or a hydride beside each metal atom, relaxed, undid that and relaxed again, and kept any form that was over 0.04 eV lower with no O–O or metal–metal bond. A wider search can still find lower ones. A sputtered or ALD film isn't made so, and its structure may differ.", "definitions": "The gap is from the highest filled level to the lowest empty one. The former is a localised tail state, so it isn't a Tauc gap. An edge's zero is the electrostatic potential within 0.5 Å of the O nuclei, less the free atom's, as a mean. It depends on the PAW datasets, so only changes between films in one method mean anything. Those aren't band offsets, since the zero moves with O's neighbours, as a core level does. The mass is the mean of three at the conduction band's minimum, with no carriers. The ions' part is harmonic and at fixed strain, and one soft mode can raise it greatly, so a film's is its cells' median. A metal atom is bonded to each O within 2.65 Å for In, 2.4 for Ga and 2.5 for Zn. The number of atoms that a state is spread over is the inverse of the sum of their shares' squares. Bragg strength is the mean of the three largest |⟨exp(ik·r)⟩|², and crystal-like atoms are counted by Steinhardt's q₆, each for the more ordered of the cations and the anions. A cell that passed 0.35 or 25% was dropped.", "known_errors": "In one cell of InGaZnO₄, Γ alone gave gaps within 0.05 eV (1.1%) of this mesh's in r²SCAN, TASK, HSE06, PBE0, DD-RSH-CAM and G₀W₀, and finer meshes raised r²SCAN's ε∞ by 0.4%. G₀W₀'s gap there, at Γ, was 21% wider from HSE06 than from r²SCAN. Before any ageing, eight cells of InGaZnO₄ that were three times as large had mean gaps at Γ 11 ± 4% narrower in r²SCAN and 7 ± 2% in HSE06 than eight of this size (with standard errors). So the gap isn't converged in size, probably since a larger cell holds a deeper tail state. In r²SCAN those cells were 1.3 ± 0.8% denser, and their mean bonds 0.1 to 0.2% longer. For ten cells drawn at random across the films, r²SCAN in VASP (at 600 eV, with its own PAW datasets) gave gaps at Γ 1.2 to 2.7% narrower than our DFT code's, and pressures of 0.8 to 1.1 GPa, which our DFT code's stiffnesses turn into 0.8 to 1.2% more volume. With harder datasets, at 750 eV and Γ alone, one of them had −0.6 GPa.", "lab_check": "Against measured films, r²SCAN's densities of InGaZnO₄, In₂O₃ and Ga₂O₃ were 2.3% off and the peaks of six bond lengths 0.9% (root mean squares), within our bars of 5 and 2%. Ten measured gaps, of eight compositions from In:Ga:Zn 1:0:1 to Ga₂O₃, were compared with the nearest of ours. On average HSE06's were 21% too narrow, which misses our bar of 15%, r²SCAN's 56%, TASK's 25% and those of G₀W₀ on r²SCAN 6%, while HISS's were 8% too wide, DD-PBE0's 9% and DD-RSH-CAM's 34%. A measured gap is an extrapolated onset, which leaves out the tail states that set these. HSE06's changes with composition were off by 18% of the measured changes (0.14 eV), within our bar of 50%. With no bar set, for InGaZnO₄ and Ga₂O₃ the root of DD-PBE0's ε∞ was 3 to 5% under the refractive index at 620 to 980 nm, and that ε∞ with the ions' part was 1 and 10% over the static permittivity. The masses and edges weren't checked.", "cell": 6, "structure_in_r²SCAN": {"cube's_side_Å": 12.244, "positions_Å": ["Ga 2.934 8.487 7.975", "Ga 3.810 8.300 0.336", "Ga 6.748 2.829 3.899", "Ga 5.916 0.467 10.985", "Ga 1.246 1.072 1.927", "Ga 8.771 8.992 0.736", "Ga 9.499 1.488 2.566", "Ga 12.158 8.532 6.110", "Ga 0.985 3.547 0.234", "Ga 7.681 2.467 7.347", "Ga 4.648 2.180 5.971", "Ga 2.646 4.709 5.304", "Zn 5.854 4.375 1.153", "Zn 2.317 10.738 10.635", "Zn 11.231 11.426 9.857", "Zn 5.974 12.032 4.843", "Zn 1.891 7.086 3.532", "Zn 2.763 5.792 1.128", "Zn 11.626 4.921 6.656", "Zn 10.812 6.402 4.402", "Zn 0.901 1.427 9.966", "Zn 8.570 9.415 8.906", "Zn 7.673 2.377 0.391", "Zn 8.425 5.604 2.878", "Zn 4.927 5.389 3.493", "Zn 5.722 10.289 0.400", "Zn 4.928 9.879 3.301", "Zn 6.827 6.753 8.265", "Zn 3.442 1.461 11.991", "Zn 8.875 0.595 5.464", "Zn 8.886 11.711 12.234", "Zn 11.493 6.237 1.296", "Zn 3.766 11.257 7.263", "Zn 5.276 9.689 9.598", "Zn 9.643 3.348 4.801", "Zn 4.801 7.484 5.593", "Zn 11.220 11.219 1.517", "Zn 7.941 11.019 2.962", "Zn 11.027 1.942 7.426", "Zn 12.109 9.296 12.104", "Zn 6.136 3.896 10.177", "Zn 9.054 8.689 4.471", "Zn 12.001 8.986 8.922", "Zn 5.206 0.762 1.965", "Zn 12.002 8.822 3.267", "Zn 1.186 6.579 11.293", "Zn 6.868 7.741 10.936", "Zn 6.602 7.884 2.680", "Zn 8.744 5.237 12.111", "Zn 10.011 10.611 6.821", "Zn 3.708 1.548 9.218", "Zn 8.731 0.389 9.649", "Zn 4.380 6.311 10.165", "Zn 1.603 6.110 8.166", "Zn 7.658 5.690 5.679", "Zn 10.971 1.619 12.180", "Zn 9.103 4.653 8.759", "Zn 10.173 7.166 10.716", "Zn 4.593 5.082 7.609", "Zn 2.212 9.857 1.907", "Zn 2.505 9.750 5.192", "Zn 11.601 4.306 9.946", "Zn 3.486 3.024 2.834", "Zn 6.149 12.213 7.891", "Zn 2.630 4.030 10.071", "Zn 11.881 0.818 4.742", "Zn 9.663 7.467 7.283", "Zn 0.450 11.926 7.060", "Zn 0.099 3.502 3.586", "Zn 6.947 9.698 5.929", "Zn 1.679 2.905 7.105", "Zn 2.703 0.042 4.413", "O 0.555 2.791 1.824", "O 5.183 8.838 1.637", "O 1.072 5.310 9.831", "O 6.503 2.255 5.915", "O 5.981 8.618 4.479", "O 6.498 5.962 2.464", "O 7.858 11.243 4.940", "O 1.134 7.994 7.877", "O 2.009 3.697 3.962", "O 9.572 10.973 8.813", "O 5.009 3.516 4.142", "O 10.931 3.900 8.147", "O 7.459 3.622 8.717", "O 5.017 2.029 10.623", "O 9.888 5.214 10.485", "O 11.271 6.894 6.355", "O 2.071 2.587 8.901", "O 12.144 6.831 3.043", "O 4.413 1.001 7.516", "O 10.876 9.158 4.734", "O 1.209 8.436 4.786", "O 6.303 6.115 10.033", "O 3.163 6.772 11.597", "O 2.151 11.429 6.201", "O 7.940 4.246 4.313", "O 5.867 6.137 6.556", "O 12.131 2.818 11.127", "O 10.271 9.932 0.275", "O 7.643 0.892 11.383", "O 6.014 11.490 2.904", "O 1.367 4.926 6.654", "O 2.689 7.653 1.876", "O 11.775 7.401 11.835", "O 9.311 2.387 6.455", "O 3.143 1.375 1.781", "O 0.906 5.330 0.637", "O 6.884 8.615 9.007", "O 10.648 12.223 5.984", "O 4.383 4.417 9.387", "O 11.881 10.014 7.210", "O 9.446 11.932 2.053", "O 3.527 6.779 8.407", "O 2.711 9.772 0.035", "O 0.299 9.799 1.770", "O 3.395 10.016 8.931", "O 11.961 0.590 8.663", "O 3.635 3.645 6.522", "O 4.083 4.651 1.810", "O 3.466 6.218 4.576", "O 7.105 4.150 11.966", "O 6.315 2.467 1.954", "O 0.080 0.340 0.716", "O 5.201 8.719 11.292", "O 10.211 8.157 9.073", "O 8.127 1.542 3.818", "O 8.466 5.990 7.461", "O 8.859 6.751 4.459", "O 5.595 10.968 6.511", "O 3.124 10.473 3.483", "O 9.511 2.379 0.989", "O 8.285 9.000 2.579", "O 4.367 0.929 4.632", "O 7.600 10.279 0.110", "O 8.698 9.081 6.565", "O 2.511 0.418 10.549", "O 0.417 1.806 6.271", "O 3.714 8.841 6.375", "O 2.653 3.266 11.834", "O 5.902 11.482 9.652", "O 7.831 0.785 8.038", "O 11.188 4.523 4.787", "O 8.522 7.493 11.894", "O 1.031 0.295 3.557", "O 9.703 5.561 1.492", "O 10.155 0.312 10.996", "O 0.369 10.123 10.383", "O 10.808 2.087 3.706", "O 4.998 12.096 0.222"], "greatest_shear_stress_from_being_held_cubic_GPa": 1.4}, "network_in_r²SCAN": {"percent_of_atoms_by_their_number_of_bonds": {"Ga": {"4": 67, "5": 33}, "Zn": {"4": 92, "5": 8}, "O": {"3": 22, "4": 76, "5": 3}}, "bonds'_quartiles_Å": {"Ga–O": [1.836, 1.862, 1.896], "Zn–O": [1.944, 1.984, 2.041]}, "percent_of_linked_polyhedra_that_share": {"a corner": 88, "an edge": 12, "a face": 0}, "radius_of_a_cell's_widest_void_to_the_nuclei_Å": 2.5, "Bragg_strength": 0.24, "percent_of_crystal-like_atoms": 0, "mean_Bader_charges_e": {"Ga": 1.92, "Zn": 1.3, "O": -1.29}}, "edge_states_in_HSE06": {"highest_filled": {"atoms_that_it_is_spread_over": 22, "percent_on": {"Ga": 0, "Zn": 20, "O": 79}}, "lowest_empty": {"atoms_that_it_is_spread_over": 139, "percent_on": {"Ga": 8, "Zn": 48, "O": 45}}}, "warnings_on_these_values": ["permittivities: soft_polar_mode"], "values": {"gap, in eV": {"r²SCAN": 1.38, "TASK": 2.35, "HSE06": 2.57, "HISS": 3.46, "DD-PBE0": 3.63, "DD-RSH-CAM": 4.47, "G₀W₀ on r²SCAN": 3.06}, "valence edge against a reference at the O atoms, in eV": {"r²SCAN": -10.08, "TASK": -10.57, "HSE06": -10.95, "HISS": -11.97, "DD-PBE0": -11.64, "DD-RSH-CAM": -12.51}, "conduction edge against a reference at the O atoms, in eV": {"r²SCAN": -8.7, "TASK": -8.21, "HSE06": -8.38, "HISS": -8.5, "DD-PBE0": -8.01, "DD-RSH-CAM": -8.05}, "electron's effective mass, in m₀": {"r²SCAN": 0.229, "TASK": 0.293, "HSE06": 0.269}, "optical permittivity ε∞": {"r²SCAN": 4.1, "DD-PBE0": 3.58}, "ions' part of the static permittivity": {"r²SCAN": 8.3}, "density, in g/cm³": {"r²SCAN": 5.43}, "mean Ga–O bond, in Å": {"r²SCAN": 1.89}, "mean Zn–O bond, in Å": {"r²SCAN": 2.004}, "mean number of bonds of Ga": {"r²SCAN": 4.33}, "mean number of bonds of Zn": {"r²SCAN": 4.08}, "mean number of bonds of O": {"r²SCAN": 3.81}}, "ageing_in_r²SCAN": {"trials": 313, "of_which_lowered_the_cell": 1, "lower_forms_taken": 1, "each_cell's_fall_in_energy_eV": [0.1], "like_trials_afterwards_at_random_sites": 24, "falls_of_over_0.04_eV_in_those": []}, "note_on_the_runs": "A run of the ageing, or of its test, holds dozens to hundreds of relaxations, of which only the longest gives the steps and atoms below. A figure in a warning there is one run's.", "run_times": ["anneals by molecular dynamics, and relaxations with a learned potential, and not DFT, 5 runs (150 atoms): 112 to 1,038 s each on one shared H100.", "r²SCAN relaxation of the atoms and the volume, in our DFT code (150 atoms): 28 s on 16 vCPUs (AMD EPYC).", "r²SCAN relaxations that age the cell, in our DFT code (151 atoms): 766 s on one H200.", "r²SCAN relaxation of the atoms and the volume, in our DFT code (150 atoms): 11 s on one H200.", "permittivities by perturbation theory, in r²SCAN and then DD-PBE0, in our DFT code (150 atoms): 120 s on one H200.", "single points in r²SCAN, TASK, HSE06, HISS, DD-PBE0, DD-RSH-CAM, with the search for lower states, in our DFT code (150 atoms): 141 s on one H200.", "G₀W₀ on r²SCAN, in our DFT code (150 atoms): 36 s on one H200.", "effective masses by perturbation theory, in r²SCAN, TASK and HSE06, in our DFT code (150 atoms): 18 s on one H200.", "r²SCAN relaxations that test the cell's ageing, in our DFT code (149 atoms): 91 s on one H200."]}